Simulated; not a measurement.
{"formula": "BaSe", "space_group": "Pm-3m", "property": "infrared spectrum", "method": {"name": "r²SCAN+rVV10, from the harmonic vibrations at Γ and the Born charges, with the response to a field in r²SCAN", "program": "dft", "known_error": "In our tests of r²SCAN on 200 measured infrared and Raman lines of 41 crystals, half of the frequencies were within 1.6% and nine in ten within 7%, soft ones worst, but no intensity was compared with a measurement."}, "notes": ["By symmetry, the optical modes are T1u, seen in infrared spectra alone.", "The lines are at their harmonic, transverse frequencies. Stability away from Γ wasn't calculated. Intensities are areas, averaged over directions and for a mole of the formula as it's written. A relative one has the largest as 100. Only the main shares of the kinetic energy are given.", "The remaining notes are on the crystal's structure and ground state.", "A real form can lie above another if it is made at high pressure or temperature. DFT can also misrank two forms, as r²SCAN puts rutile above anatase, and hcp Co above bcc.", "The gap in r²SCAN+rVV10 is typically 20 to 30% too narrow, by our tests."], "values": {"infrared_active_lines": 1, "strongest_line_cm-1": 87, "its_intensity_km_per_mol": 489, "total_intensity_km_per_mol": 489, "highest_polar_longitudinal_frequency_cm-1": 171, "lines": [{"frequency_cm-1": 87, "symmetry": "T1u", "relative_intensity": 100, "raman_active": false, "kinetic_energy": "Se 63%, Ba 37%"}]}, "measured": ["Measured on BaSe (Fm-3m): zone-centre LO phonon 156 cm⁻¹."], "structure": {"cell": {"a": 3.953}, "sites": [["Ba", "1a", 0, 0, 0], ["Se", "1b", 0.5, 0.5, 0.5]], "relaxed_in": "r²SCAN+rVV10", "starting_structure": "a calculated one from the Materials Project"}, "ground_state": {"method": "r²SCAN+rVV10", "program": "dft", "energy_above_hull_meV_per_atom": 154, "magnetic_order": "none"}, "notes_on_the_results": {"notes": ["The Born charges, as means over directions and each element's atoms, are 2.90 for Ba and −2.90 for Se. A flat surface's strongest phonon polariton, at which the permittivity is −1, lies at 162 cm⁻¹.", "The remaining notes are on the crystal's structure and ground state.", "The crystal lies 154 meV per atom above another structure of this formula, a measured one (COD 9008601) in space group Fm-3m."]}, "run_times": {"this_property": ["r²SCAN+rVV10 finite-difference Γ-point phonons with their ground state (2 atoms, 256 k-points): 12 s on 4 vCPUs (AMD EPYC).", "r²SCAN DFPT permittivity and Born charges with their ground state (2 atoms, 256 k-points, further k-points of its own for the field's response): 13 s on 4 vCPUs (AMD EPYC).", "Together these used 1.7 vCPU-minutes."]}}